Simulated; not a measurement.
{"formula": "CaY", "space_group": "P-3m1", "property": "plasma frequency and Fermi velocity", "method": {"name": "r²SCAN", "program": "The DFT code and BoltzTraP2 26.3.1", "known_error": "In our tests on 28 metals, its plasma frequencies missed the measured ones by 13% in the median and were mostly too high, most of all in the magnets Fe and FeSn, at 1.7 and 2.6 times the measured."}, "notes": ["BoltzTraP2 interpolated the bands from 446 irreducible k-points. The sums over the Fermi surface are at 300 K, without spin–orbit coupling. The plasma frequency is Drude's, unscreened. All electrons are taken to have one mean free path λ, which isn't calculated. Correlations that make electrons heavier are left out.", "These are the figures of the magnetic order that is given, and can change much with that order.", "The remaining notes are on the crystal's structure and ground state.", "r²SCAN can give a metal moments that are too large, or that the real one lacks, and can choose the wrong order."], "structure": {"cell": {"a": 3.739, "c": 12.321}, "sites": [["Ca", "2d", "1/3", "2/3", 0.1352], ["Y", "2d", "1/3", "2/3", 0.6146]], "relaxed_in": "r²SCAN", "starting_structure": "a calculated one from the Alexandria database"}, "values": {"plasma_frequency_eV": 1.87, "rms_fermi_velocity_1e5_m_per_s": 2.61, "resistivity_times_mean_free_path_1e-16_ohm_m2": 39.0, "lowest_plasma_frequency_eV": 1.68, "highest_plasma_frequency_eV": 1.96, "resistivity_times_mean_free_path_along_best_axis_1e-16_ohm_m2": 36.1, "resistivity_times_mean_free_path_along_worst_axis_1e-16_ohm_m2": 46.3, "spin_polarisation_of_current_percent": -16}, "ground_state": {"method": "r²SCAN", "program": "dft", "energy_above_hull_meV_per_atom": 43, "magnetic_order": "ferromagnetic"}, "notes_on_the_results": {"notes": ["The plasma frequency is 1.96 eV in the ab plane and 1.68 along c, with a root mean square of 1.87.", "The resistivity times λ is 36.1 × 10⁻¹⁶ Ω m² in the ab plane and 46.3 along c, with a harmonic mean of 39.0.", "The mean plasma frequency is 1.21 eV for the majority spin and 1.43 eV for the minority spin, which add in squares. In these sums the two spins have 0.24 and 0.49 states per eV and atom, with root-mean-square velocities of 2.94 and 2.43 × 10⁵ m/s. With one relaxation time, the current's spin polarisation is 16%, in favour of the minority spin."]}, "run_times": {"this_property": ["r²SCAN single point with band energies, 5 runs (4 atoms, 1,800 k-points, spin-polarised): from 16 s (bands at 69 k-points) to 51 s (bands at 184 k-points) on 16 vCPUs, summing to 2.0 min.", "BoltzTraP2, band interpolation and Boltzmann transport, 3 runs (4 atoms, 11 bands): from 4 s (69 irreducible k-points) to 5 s (446 irreducible k-points) on 4 vCPUs (AMD EPYC), summing to 13 s.", "Together these used 32 vCPU-minutes."]}}